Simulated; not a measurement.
{"what": "Modifying a surface, as before an etch: N replaced by 3 F, on bare ZrN(100)", "coverage": "2 exchanges in the cell, which is 2.4 per nm², or 1/4 for each (1×1) cell of the unreconstructed face", "series": "The coverage changes, through 1, 2, 4, 6 and 8 in the cell.", "method": "Plane-wave PAW DFT in our DFT code, with a smooth cutoff centred on 570 eV, a shifted 4×4 mesh, a dipole correction, and Gaussian smearing of 0.2 eV, extrapolated to zero. Slabs and gases were relaxed in r²SCAN+rVV10. RPBE and rev-vdW-DF2 are single points on the r²SCAN+rVV10 structures and lattice, and of those only rev-vdW-DF2 has dispersion. The cell keeps the untreated lattice, so a modified layer can be strained. Energies have no zero-point, thermal or spin–orbit terms, and none is a barrier. Each slab's energy had a search for lower electronic states, spin-polarised ones included. Each gas is the lowest of a few shapes, in each functional's own lowest spin, which needn't be the measured ground state.", "starting_surface": "Zr₃₂N₃₂, over 83.8 Å². The slab was cut from the bulk crystal, with 4 atomic layers. The lowest 2 are held at the bulk's places.", "search": "Basin hopping with short anneals, on the learned potentials PET-MAD-XS and PET-MAD-S (1.6), which have no spin, tried 7,729 structures, with the added atoms on the surface, in its bonds and beneath it. The lowest structures on like materials and with other added elements were also tried here, first on a learned potential. The surface's own atoms could move, but none was added or lost beyond the exchange, which fixes only the net composition. A structure didn't count if a molecule had come off, if two like added atoms had bonded, if one lay among the held atoms, or if it stood over 6 Å above the starting top. DFT calculated 16 of them and relaxed 2, with PET-MAD-S choosing the optimiser's steps. DFT ranked them without spin, apart from the few that had a search for lower states, and then tried 1 of the others again with spin. The lowest in this cell needn't be the real surface's form, nor one that it can reach.", "known_errors": "This surface's values haven't been checked against measurements. On elemental metals, r²SCAN+rVV10 overbound 14 measured adatoms by a mean 12% of their bonds (0.41 eV), and RPBE erred by 5%. Against nine measured enthalpies of reactions among main-group gases, the bare electronic energies were off by a mean 2% (0.16 eV) in r²SCAN+rVV10, 8% in RPBE, 5% in rev-vdW-DF2 and 2% in HSE06. Against four of tungsten's fluorides, which also lack spin–orbit coupling, r²SCAN+rVV10 overbound by a mean 7% (0.9 eV). Removal energies haven't been checked against measurements, and aren't etch rates. They can jump by several eV between coverages, with how well the hole heals. Of about 1,600 whose remaining atoms another calculation also reached, a fifth were over 10% lower with the rest in its lowest known form. RPBE's removal energies can be far below the others'. In one test each on Si, TiN and HfO₂, relaxing the slabs in RPBE at its own volume raised them by 1, 5 and 19% (up to 0.65 eV), which closed under a fifth of that difference. A second search, twice as hard and from another seed, ended over 0.05 eV a cell above or below the first in 3 of 78 plain overlayers, and in 33 of 76 rebuilt layers. Those 33 differed by a median 3% of the mean reaction energy (0.04 eV), and four by over 10%. On the same structures and one k-point, VASP differed from our DFT code by a mean 0.7% in both 173 reaction energies (0.01 eV) and 100 removal energies (0.03 eV).", "lowest_structure_in_r²SCAN+rVV10": "The added atoms lie on the surface, and break none of its back bonds.", "reaction_energies_eV (negative is downhill)": [{"reaction": "N(surface) + 3 HF(g) → 3 F(surface) + NH₃(g)", "mean_from_the_starting_surface": {"r²SCAN+rVV10": -4.72, "RPBE": -3.74, "rev-vdW-DF2": -4.03}, "methods_on_its_sign": "they agree", "mean_from_1_to_2_in_the_cell": {"r²SCAN+rVV10": -4.77, "RPBE": -3.73, "rev-vdW-DF2": -4.06}}, {"reaction": "N(surface) + 3/2 F₂(g) → 3 F(surface) + 1/2 N₂(g)", "mean_from_the_starting_surface": {"r²SCAN+rVV10": -12.16, "RPBE": -11.03, "rev-vdW-DF2": -11.32}, "methods_on_its_sign": "they agree"}], "taking_off_an_atom": {"about": "The energy to take one atom of the surface into the gas, alone or with ligands from within 5 Å. PET-MAD-S ranked up to 12 unlike atoms that have enough within that reach, mostly with only their own and the nearest others, and DFT relaxed what the easiest of those left behind. That had no further search, so each value is an upper bound on its reaction's energy in this cell. A lone atom was taken from a modified site. Bonds and moves are net changes, since a like atom can drop into the hole. Only these products were tried.", "from_this_surface": [{"leaves_as": "ZrF(g)", "its_unpaired_electrons_in_r²SCAN+rVV10": 3, "energy_eV": {"r²SCAN+rVV10": 7.63, "RPBE": 6.23, "rev-vdW-DF2": 7.68}, "methods_on_the_sign": "they agree", "bonds_cut": {"Zr–N": 4, "Zr–F": 1}, "its_ligands": "It had 1 of its 1 ligand already.", "atoms_tried": 6, "largest_move_of_the_rest_Å": 0.3}, {"leaves_as": "ZrF₄(g)", "its_unpaired_electrons_in_r²SCAN+rVV10": 0, "energy_eV": {"r²SCAN+rVV10": 5.56, "RPBE": 3.12, "rev-vdW-DF2": 4.83}, "methods_on_the_sign": "they agree", "bonds_cut": {"Zr–N": 3, "Zr–F": 5}, "its_ligands": "It had 2 of its 4 ligands, and took 2 from other atoms.", "atoms_tried": 4, "largest_move_of_the_rest_Å": 0.38}, {"leaves_as": "NF₃(g)", "its_unpaired_electrons_in_r²SCAN+rVV10": 0, "energy_eV": {"r²SCAN+rVV10": 17.74, "RPBE": 15.4, "rev-vdW-DF2": 16.59}, "methods_on_the_sign": "they agree", "bonds_cut": {"Zr–N": 5, "Zr–F": 4}, "its_ligands": "It had none of its 3 ligands, and took 3 from other atoms.", "atoms_tried": 5, "largest_move_of_the_rest_Å": 0.29}], "from_the_starting_surface": [{"leaves_as": "Zr(g)", "its_unpaired_electrons_in_r²SCAN+rVV10": 4, "energy_eV": {"r²SCAN+rVV10": 8.88, "RPBE": 8.31, "rev-vdW-DF2": 9.48}, "methods_on_the_sign": "they agree", "bonds_cut": {"Zr–N": 5}, "atoms_tried": 1, "largest_move_of_the_rest_Å": 0.18}]}, "the_modified_layer": {"about": "All in r²SCAN+rVV10, as means over each group. For the surface's own atoms, two numbers are the values before and after the modification. Bonds are judged by distance. A back bond joins two of the starting surface's atoms, other than H and terminal groups, and counts as broken once it's 25% longer or another atom has gone into it. ICOHP (more negative for a stronger covalent bond, and not a bond energy) and the bond order ICOBI come from our DFT code's own, still provisional projection, and compare only between bonds of the same elements. Bader's charges are left out where their basins are in doubt. Löwdin's depend on the projection, and show only trends.", "added_atoms": [{"atoms": "4 F, bonded to 2 Zr", "height_over_those_Å": 1.38, "Bader_charge_e": -0.76, "Löwdin_charge_e": -0.45, "F–Zr": {"length_Å": 2.15, "range_Å": [2.06, 2.25], "ICOHP_eV": -3.57, "ICOBI": 0.4}}, {"atoms": "2 F, bonded to 1 Zr", "height_over_those_Å": 1.93, "Bader_charge_e": -0.72, "Löwdin_charge_e": -0.45, "F–Zr": {"length_Å": 1.934, "ICOHP_eV": -6.53, "ICOBI": 0.81}}], "lowest_and_highest_added_atom_over_the_starting_top_Å": [1.26, 2.03], "mean_distance_to_the_nearest_like_added_atom_Å": {"F": 2.88}, "the_surface's_atoms": [{"atoms": "6 Zr, bonded to 1 F of the added atoms", "rise_Å": 0.14, "Bader_charge_e": [1.99, 2.09], "change_of_Löwdin_charge_e": 0.16, "back_bonds_an_atom": {"before": 5.0, "kept": 4.3, "lost_in_the_exchange": 0.7}, "kept_back_bonds": {"to": "N", "length_Å": [2.264, 2.279], "ICOHP_eV": [-3.7, -3.5], "ICOBI": [0.585, 0.535]}}, {"atoms": "2 Zr, bonded to 2 F of the added atoms", "rise_Å": 0.19, "Bader_charge_e": [1.99, 1.84], "change_of_Löwdin_charge_e": 0.11, "back_bonds_an_atom": {"before": 5.0, "kept": 3.0, "lost_in_the_exchange": 2.0}, "kept_back_bonds": {"to": "N", "length_Å": [2.251, 2.297], "ICOHP_eV": [-3.75, -3.33], "ICOBI": [0.598, 0.539]}}], "broken_back_bonds_in_the_cell": 0}, "levels_eV": {"work_function_before_and_after": {"r²SCAN+rVV10": [2.29, 4.83], "RPBE": [2.13, 4.66], "rev-vdW-DF2": [2.72, 5.06]}, "its_change": {"r²SCAN+rVV10": 2.54, "RPBE": 2.53, "rev-vdW-DF2": 2.33}}, "other_structures": {"others_that_r²SCAN+rVV10_relaxed_to_within_0.01_to_0.2_eV_a_cell": 0, "some_with_other_sites_or_bonds (which needn't be the next lowest)": [{"r²SCAN+rVV10_energy_above_this_one_eV_a_cell": 0.96, "added_atoms": "5 F bonded to 2 Zr; 1 F bonded to 1 Zr. Broken bonds of the surface's own: 1."}]}, "structure": {"about": "Relaxed in r²SCAN+rVV10, in Cartesian Å, and without its 32 deepest atoms.", "cell": [[9.154, 0.0, 0.0], [0.0, 9.154, 0.0], [0.0, 0.0, 26.0]], "added": ["F 2.38 2.39 10.94", "F 9.05 9.06 10.94", "F 8.01 5.35 10.35", "F 6.09 3.43 10.35", "F 3.70 7.74 10.27", "F 5.52 5.93 10.18"], "others": ["Zr 2.25 2.28 9.02", "Zr 0.00 0.04 9.02", "Zr 4.63 4.43 8.96", "Zr 7.01 6.81 8.95", "Zr 0.08 4.60 8.87", "Zr 6.84 2.21 8.87", "Zr 2.28 6.94 8.84", "Zr 4.50 0.01 8.84", "N 2.34 4.62 8.84", "N 6.82 9.10 8.84", "N 9.11 2.33 8.83", "N 4.49 2.18 8.73", "N 0.11 6.95 8.73", "N 2.21 0.08 8.72", "N 0.04 4.57 6.65", "N 6.87 2.25 6.65", "N 4.57 0.01 6.64", "N 2.28 6.88 6.64", "N 6.89 6.87 6.64", "N 4.57 4.55 6.64", "N 9.14 0.01 6.63", "N 2.27 2.30 6.63", "Zr 6.85 4.59 6.62", "Zr 4.61 6.84 6.57", "Zr 6.85 9.11 6.57", "Zr 2.33 4.59 6.57", "Zr 4.58 2.30 6.55", "Zr 9.15 6.87 6.55", "Zr 9.14 2.30 6.54", "Zr 2.27 0.02 6.53"]}, "run_times": ["r²SCAN+rVV10 relaxation of the starting surface in our DFT code, with other functionals' single points (64 atoms): 1,320 s on 16 vCPUs (AMD EPYC).", "r²SCAN+rVV10 relaxations of a gas in our DFT code, with other functionals' single points, 8 runs (1 to 5 atoms): 56 to 2,226 s each on 8 vCPUs (AMD EPYC, Intel Xeon).", "relaxations with the treatment undone, on the learned potential PET-MAD-S (1.6): 55 s on 32 vCPUs (AMD EPYC 9755).", "r²SCAN+rVV10 relaxations of the surfaces that products leave behind, in our DFT code, with other functionals' single points, 3 runs (63 to 66 atoms): 654 to 2,877 s each on 32 vCPUs (AMD EPYC, AMD EPYC 9755, Intel Xeon).", "basin hopping on the learned potentials PET-MAD-XS and PET-MAD-S (1.6), 2 runs (68 atoms): 709 to 719 s each on 16 vCPUs (AMD EPYC, Intel Xeon).", "r²SCAN+rVV10 relaxations of a coverage's candidates in our DFT code, with other functionals' single points, 2 runs (68 atoms): 1,020 to 2,189 s each on 32 vCPUs (Intel Xeon).", "relaxations with a learned potential, and not DFT, 2 runs (68 atoms): 1 s each on one shared H100."]}